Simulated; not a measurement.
{"formula": "Hf2S", "space_group": "P6_3/mmc", "property": "shifts of the vibrations at Γ with pressure", "method": {"name": "harmonic modes at Γ, from force constants by perturbation theory in r²SCAN, in cells with 2% less and more volume, with the shape and atoms relaxed", "program": "The DFT code, with our own scripts for the modes and their slopes", "known_error": "In our only test on a metal, Sb, the slope was nearly twice the measured one, while in 14 insulators without moments, half of 62 measured slopes, all under 10 cm⁻¹ per GPa, were met within 0.4."}, "notes": ["A Grüneisen parameter is −d ln ν/d ln V, and a slope is that times the frequency over the bulk modulus, both at zero pressure and 0 K.", "In our tests, two codes' Grüneisen parameters differed by up to 0.15 for lines above 170 cm⁻¹, and mostly by up to 0.4 for those from 90 to 150, and none under 90 was compared. For a line near 90 cm⁻¹ that pressure softens fast, they were −5.9 and −4.4.", "The k-points can move a metal's low modes far: in our tests a denser mesh raised one by half in one metal, and made a large imaginary one real in another.", "The values leave out spin–orbit coupling."], "caution": "Some of these results are doubtful; see the notes after them.", "structure": {"cell": {"a": 3.381, "c": 11.74}, "sites": [["Hf", "4f", "1/3", "2/3", 0.1005], ["S", "2b", 0, 0, 0.25]], "relaxed_in": "r²SCAN", "starting_structure": "a calculated one from the Materials Project"}, "values": {"highest_mode_slope_cm-1_per_GPa": 4.1, "highest_mode_gruneisen_parameter": 1.78, "least_gruneisen_parameter_of_modes_from_50_cm-1": 0.4, "modes": [{"frequency_cm-1": 79, "symmetry": "E2g", "allowed_in": "Raman", "gruneisen_parameter": 0.4, "slope_cm-1_per_GPa": 0.2, "kinetic_energy_and_motion": "Hf 92%"}, {"frequency_cm-1": 80, "symmetry": "E2u", "allowed_in": "neither Raman nor infrared", "gruneisen_parameter": 1.6, "slope_cm-1_per_GPa": 0.9, "kinetic_energy_and_motion": "Hf 100%"}, {"frequency_cm-1": 113, "symmetry": "E1g", "allowed_in": "Raman", "gruneisen_parameter": 1.3, "slope_cm-1_per_GPa": 1.1, "kinetic_energy_and_motion": "Hf 100%"}, {"frequency_cm-1": 116, "symmetry": "B2u", "allowed_in": "neither Raman nor infrared", "gruneisen_parameter": 1.4, "slope_cm-1_per_GPa": 1.2, "kinetic_energy_and_motion": "Hf 100%"}, {"frequency_cm-1": 141, "symmetry": "B1g", "allowed_in": "neither Raman nor infrared", "gruneisen_parameter": 1.1, "slope_cm-1_per_GPa": 1.1, "kinetic_energy_and_motion": "Hf 92%"}, {"frequency_cm-1": 154, "symmetry": "A1g", "allowed_in": "Raman", "gruneisen_parameter": 1.5, "slope_cm-1_per_GPa": 1.7, "kinetic_energy_and_motion": "Hf 100%"}, {"frequency_cm-1": 259, "symmetry": "E2g", "allowed_in": "Raman", "gruneisen_parameter": 1.57, "slope_cm-1_per_GPa": 2.9, "kinetic_energy_and_motion": "S 92%; stretches Hf–S"}, {"frequency_cm-1": 268, "symmetry": "E1u", "allowed_in": "infrared", "gruneisen_parameter": 1.48, "slope_cm-1_per_GPa": 2.9, "kinetic_energy_and_motion": "S 92%; stretches Hf–S"}, {"frequency_cm-1": 314, "symmetry": "A2u", "allowed_in": "infrared", "gruneisen_parameter": 1.87, "slope_cm-1_per_GPa": 4.2, "kinetic_energy_and_motion": "S 92%; stretches Hf–S"}, {"frequency_cm-1": 318, "symmetry": "B1g", "allowed_in": "neither Raman nor infrared", "gruneisen_parameter": 1.78, "slope_cm-1_per_GPa": 4.1, "kinetic_energy_and_motion": "S 92%; stretches Hf–S"}], "bulk_modulus_GPa": 139, "percent_change_of_axes_for_1_percent_of_volume": {"a": 0.38, "c": 0.24}}, "ground_state": {"method": "r²SCAN", "program": "dft", "energy_above_hull_meV_per_atom": 0, "magnetic_order": "none"}, "notes_on_the_results": {"notes": ["If it's really a metal, free electrons largely hide the infrared lines.", "A separate calculation of its harmonic spectrum, by frozen waves, found no imaginary mode at its own wavevectors."]}, "run_times": {"this_property": ["r²SCAN relaxation in a fixed cell, 5 runs (6 atoms, 1,125 k-points): from 5 s (1 step) to 9 s (3 steps) on 16 vCPUs (AMD EPYC), summing to 34 s.", "r²SCAN DFPT Γ-point phonons with their ground state, 3 runs (6 atoms, 1,125 k-points): 3.3 to 3.5 min each on 16 vCPUs (AMD EPYC), summing to 10 min.", "Together these used 2.9 vCPU-hours."]}}